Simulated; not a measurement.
{"formula": "LaCuPb", "space_group": "P6_3/mmc", "property": "orbital make-up of the electronic states", "method": {"name": "r²SCAN, with Löwdin's projections of the states", "program": "our DFT code", "known_error": "In our tests on 61 crystals, our DFT code and VASP agreed within 0.05 eV on a centre and 1 point on a share nine times in ten, but another choice of orbitals often changes a share by 10 to 60% of itself, and typically moves a centre by 0.1 eV, or by 0.3 for an early metal's d and 0.7 for a metal's p."}, "notes": ["Our DFT code projects the states on free atoms' orbitals, made orthogonal by Löwdin's method, and our own script averages over energy, so counts and shares are approximate.", "A shell's centre is the mean energy of the middle 80% of its filled states, over all its element's atoms, and its marks are the means around their 10% and 90% points. Its count includes its share of the bonds, so a formally empty shell has one too.", "Energies are from the Fermi level, and states are counted down to −12 eV, or −17 for La 5d, Pb 6s and Pb 6p. A shell may have gaps between its marks, so its centre is a mean and needn't be a level. Weight in a distant band can pull a mark far out, and the centre too.", "Densities of states are of both spins, and are converged to about 5%, except beside narrow peaks and in dips. Those at the Fermi level are averaged over about 0.1 eV, so beside a steep edge they take in its tail.", "The rest of the states lies in shells that aren't named, such as most elements' outer s, or in no orbital, as between the atoms. Most metals' empty p shells aren't projected on, so their neighbours' counts and shares take in part of that weight.", "The d shell of La is wide enough to take in part of the neighbours' states, so its weight in the filled states and at the Fermi level can be too high.", "The f shell of La is empty in the free atom, so its count is mixed in from other states, and its weight in the filled states and at the Fermi level depends much on the projection.", "These states are calculated without spin–orbit coupling, which would split Pb 6p.", "The remaining notes are on the crystal's structure and ground state.", "A real form can lie above another if it is made at high pressure or temperature. DFT can also misrank two forms, as r²SCAN puts rutile above anatase, and hcp Co above bcc."], "values": {"filled_shells": {"La 5d": {"electrons_per_atom": 2.0, "centre_eV": -2.23, "lower_mark_eV": -7.0, "upper_mark_eV": -0.7}, "La 4f": {"electrons_per_atom": 0.2, "centre_eV": -1.5, "lower_mark_eV": -4.1, "upper_mark_eV": -0.4}, "Cu 3d": {"electrons_per_atom": 9.7, "centre_eV": -3.04, "lower_mark_eV": -3.5, "upper_mark_eV": -2.5}, "Pb 6s": {"electrons_per_atom": 1.5, "centre_eV": -9.01, "lower_mark_eV": -9.4, "upper_mark_eV": -6.4}, "Pb 6p": {"electrons_per_atom": 3.2, "centre_eV": -2.09, "lower_mark_eV": -4.2, "upper_mark_eV": -0.7}}, "states_at_the_fermi_level_per_eV_per_atom": 0.16, "mean_states_per_eV_per_atom_in_ranges_from_the_fermi_level": {"−1.5 to 0 eV": 0.62, "−0.3 to 0 eV": 0.12, "0 to 0.3 eV": 0.48, "0 to 1.5 eV": 0.65}, "shares_at_the_fermi_level_percent": {"La 5d": 60, "Pb 6p": 17, "Cu 3d": 8, "La 4f": 6, "Pb 6s": 1, "the rest": 8}, "states_at_the_fermi_level_per_eV_per_atom_of_its_element": {"La 5d": 0.29, "La 4f": 0.026, "Cu 3d": 0.04, "Pb 6s": 0.004, "Pb 6p": 0.083}}, "structure": {"cell": {"a": 4.641, "c": 8.328}, "sites": [["La", "2a", 0, 0, 0], ["Cu", "2c", "1/3", "2/3", 0.25], ["Pb", "2d", "1/3", "2/3", 0.75]], "relaxed_in": "r²SCAN", "starting_structure": "a calculated one from the Materials Project"}, "ground_state": {"method": "r²SCAN", "program": "our DFT code", "energy_above_hull_meV_per_atom": 33, "magnetic_order": "none"}, "notes_on_the_results": {"notes": ["Within 1.5 eV of the Fermi level the density of states, per eV and atom and averaged over about 0.1 eV, is highest (1.88) at the upper end of that range. Within 1.5 eV of the Fermi level it is lowest (0.12) at −0.15 eV.", "The remaining notes are on the crystal's structure and ground state.", "The crystal lies 33 meV per atom above another structure of this formula, one from Alexandria in space group F-43m.", "Spin–orbit coupling takes the ground state's density of states at the Fermi level from 0.16 to 0.19 per eV per atom."]}, "run_times": {"this_property": ["Our DFT code, r²SCAN single point with density of states (6 atoms, 405 k-points, 2,048-point k-mesh for the density of states): 29 s on 4 vCPUs (AMD EPYC)."]}}